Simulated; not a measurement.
{"formula": "MgPd4Cu3", "space_group": "P4/mmm", "property": "plasma frequency and Fermi velocity", "method": {"name": "r²SCAN", "program": "The DFT code and BoltzTraP2 26.3.1", "known_error": "In our tests on 28 metals, its plasma frequencies missed the measured ones by 13% in the median and were mostly too high, most of all in the magnets Fe and FeSn, at 1.7 and 2.6 times the measured."}, "notes": ["BoltzTraP2 interpolated the bands from 1152 irreducible k-points. The sums over the Fermi surface are at 300 K, without spin–orbit coupling. The plasma frequency is Drude's, unscreened. All electrons are taken to have one mean free path λ, which isn't calculated. Correlations that make electrons heavier are left out."], "values": {"plasma_frequency_eV": 5.74, "rms_fermi_velocity_1e5_m_per_s": 8.85, "resistivity_times_mean_free_path_1e-16_ohm_m2": 13.4, "lowest_plasma_frequency_eV": 5.56, "highest_plasma_frequency_eV": 5.83, "resistivity_times_mean_free_path_along_best_axis_1e-16_ohm_m2": 13.1, "resistivity_times_mean_free_path_along_worst_axis_1e-16_ohm_m2": 14.0}, "structure": {"cell": {"a": 4.26, "c": 6.037}, "sites": [["Mg", "1a", 0, 0, 0], ["Pd", "4i", 0, 0.5, 0.256], ["Cu", "1b", 0, 0, 0.5], ["Cu", "1c", 0.5, 0.5, 0], ["Cu", "1d", 0.5, 0.5, 0.5]], "relaxed_in": "r²SCAN", "starting_structure": "a calculated one from the Alexandria database"}, "ground_state": {"method": "r²SCAN", "program": "dft", "energy_above_hull_meV_per_atom": 2, "magnetic_order": "none"}, "notes_on_the_results": {"notes": ["The plasma frequency is 5.83 eV in the ab plane and 5.56 along c, with a root mean square of 5.74. On their own k-mesh, these sums have 0.22 states per eV and atom at the Fermi level.", "The resistivity times λ is 13.1 × 10⁻¹⁶ Ω m² in the ab plane and 14.0 along c, with a harmonic mean of 13.4."]}, "run_times": {"this_property": ["r²SCAN single point with band energies, 2 runs (8 atoms, 392 k-points): 14 s (bands at 75 k-points) and 20 s (bands at 180 k-points) on 4 vCPUs (AMD EPYC).", "r²SCAN single point with band energies, 6 runs (8 atoms, 392 k-points): from 9 s (bands at 432 k-points) to 15 s (bands at 320 k-points) on 16 vCPUs (AMD EPYC), summing to 71 s.", "BoltzTraP2, band interpolation and Boltzmann transport, 4 runs (8 atoms, 4 bands): from 8 s (75 irreducible k-points) to 16 s (1,152 irreducible k-points) on 4 vCPUs (AMD EPYC), summing to 42 s.", "Together these used 24 vCPU-minutes."]}}